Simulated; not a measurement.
{"formula": "Tm4O4(BO3)Cl", "space_group": "P2_1/c", "property": "point defect", "of": {"defect": "Mg on Tm's site", "site": ["Tm", "4e", 0.3178, 0.6147, 0.7778]}, "method": {"name": "HSE06 supercell at one k-point, with the atoms held where r²SCAN left them after a search in PBEsol, and corrected for its size", "program": "VASP 6.6.1, with our DFT code for the band gap and the permittivities, and pydefect 0.10.1 for the correction", "known_error": "Only two deep acceptors' levels were checked, which were 0.06 and 0.13 eV deeper than measured; it binds localised holes less deeply than our study in r²SCAN, by up to 2 eV in the widest gaps."}, "notes": ["This Mg has no valence electron left to give once the defect's charge is −1, so at +1 the further holes are on the host's atoms. Only the nearest neighbours are listed, so longer bonds may be left out.", "The remaining notes are on the crystal's structure and ground state.", "Tm is calculated as trivalent, with its 4f electrons held in the core, so their moment and levels are left out. Its PAW file is pslibrary's, regenerated with an added f projector that was set by agreement with VASP.", "Tm's empty 4f level may really lie below the conduction band, and narrow the gap.", "The gap in r²SCAN is usually too narrow, unless a real 4f level lies inside it."], "caution": "Some of these results are doubtful; see the notes after them.", "structure": {"cell": {"a": 8.403, "b": 7.875, "c": 11.953, "beta": 118.92}, "sites": [["Tm", "4e", 0.0677, 0.1403, 0.4184], ["Tm", "4e", 0.0722, 0.6169, 0.4067], ["Tm", "4e", 0.295, 0.1239, 0.7768], ["Tm", "4e", 0.3178, 0.6147, 0.7778], ["B", "4e", 0.3701, 0.1317, 0.0859], ["O", "4e", 0.04, 0.1226, 0.5971], ["O", "4e", 0.0765, 0.6205, 0.5928], ["O", "4e", 0.1809, 0.1176, 0.2825], ["O", "4e", 0.1874, 0.6374, 0.2716], ["O", "4e", 0.2705, 0.1091, 0.9559], ["O", "4e", 0.3869, 0.2072, 0.6334], ["O", "4e", 0.4415, 0.5022, 0.6674], ["Cl", "4e", 0.3802, 0.6552, 0.0293]], "relaxed_in": "r²SCAN", "starting_structure": "a calculated one from the Materials Project"}, "values": {"host_band_gap_eV": 6.53, "stable_charges": [2, 1, -1], "further_charges_may_be_stable": true, "transition_levels": [{"charges": "+2/+1", "above_valence_band_eV": 0.51, "below_conduction_band_eV": 6.03}, {"charges": "+1/-1", "above_valence_band_eV": 1.16, "below_conduction_band_eV": 5.37}]}, "ground_state": {"method": "r²SCAN", "program": "our DFT code", "energy_above_hull_meV_per_atom": 2, "magnetic_order_without_4f_moments": "none"}, "notes_on_the_results": {"notes": ["Charges from +3 to −1 were calculated, in a supercell of 104 atoms whose images lie 11.5 Å apart. There, at one mean-value k-point, away from Γ, VASP relaxed 19 defect structures with PBEsol, and then, with r²SCAN, the best at each charge that the defect held. A relaxation stops, often at its first step in the second functional, once it is predicted to gain under 4 meV more in the first or 8 meV in the second, and that gain is counted. One that runs out of steps may have up to 50 meV left. The size correction (after Kumagai and Oba) uses a static permittivity of 9.2 to 12.7 by axis. Of three sites it is on the one that is lowest at a charge of −1, by 0.01 and 0.19 eV in PBEsol. Its other charges were started only there, and on another site its levels may differ. Of the four sites that Tm has, only three were calculated.", "VASP then ran HSE06 on five of the defect's structures and on the perfect cell, with the atoms held. Those are the states that were stable in r²SCAN or might become so, and the hybrid hasn't tested any other charge. The valence-band top is the perfect cell's highest level, moved by r²SCAN's step from its k-point to the true top, and the gap of 6.5 eV is HSE06's by our DFT code. The 4f electrons of Tm are held in the core, so any band edge, level or trapping that they would bring is left out.", "As the Fermi level rises through the gap, the defect's charge goes from +2 to +1, then −1. (+2/+1) lies 0.51 eV above the valence-band top and 6.03 eV below the conduction-band bottom. (+1/−1) lies 1.16 eV above the valence-band top and 5.37 eV below the conduction-band bottom. It takes more than one electron at once, but there the charge 0 lies 0.10 eV higher, so near that a negative U isn't shown.", "Counting from the valence-band top, the study from r²SCAN's energies, in the same gap, has (+2/0) unsettled at 0.56 eV; (0/−1) at 1.51 eV. That study's energy at a charge of 0 isn't plain r²SCAN's, whose self-interaction tends to spread a carrier. The trapped hole's energy is taken from its orbital, as calculated in the same structure without that carrier.", "At a charge of −1, it has 5 O at 2.03 to 2.19 Å, where Tm had 5 O at 2.16 to 2.30 Å and 1 Cl at 2.81 Å (of which 1 Cl is now 3.16 Å away). At a charge of +1, it has 4 O at 1.98 to 2.09 Å and 1 Cl at 2.65 Å, where Tm had 5 O at 2.16 to 2.30 Å and 1 Cl at 2.81 Å (of which 1 O is now 2.74 Å away), and lies 0.4 Å off the site, and one O atom has moved 1.5 Å off its site, and two O have formed a bond of 1.48 Å. At a charge of +2, with one unpaired electron and 83% of the atoms' spin on two O, it has 4 O at 2.03 to 2.06 Å and 1 Cl at 2.60 Å, where Tm had 5 O at 2.16 to 2.30 Å and 1 Cl at 2.81 Å (of which 1 O is now 2.77 Å away), and lies 0.5 Å off the site, and one O atom has moved 1.4 Å off its site, and two O have formed a bond of 1.36 Å.", "At a charge of +2, HSE06 leaves a force of 1.7 eV/Å, net of any in the perfect cell, on an atom, so that state might gain up to some tenths of an eV by relaxing. With self-interaction taken out, the study in r²SCAN traps a hole 1.51 eV from the valence-band top, at a charge of 0. Methods can differ by half an eV or more on such a carrier, even on one structure.", "In the study in r²SCAN, the last hole at a charge of +2 is bound hardly more deeply, if at all, than one that traps itself in the perfect crystal, which gains 0.88 eV with its self-interaction avoided. So it may belong or pass to the host, and that charge may not be stable. HSE06 often makes so wide a gap too narrow, by a few tenths of an eV or, in the widest, by over 2 eV, so levels may lie further from one edge or both than is given, and one just inside the true gap may be missed."]}, "run_times": {"this_property": ["Our DFT code, r²SCAN single point (52 atoms, 18 k-points): 16 s on 16 vCPUs (AMD EPYC).", "Our DFT code, HSE06 single point with band energies (52 atoms, 12 k-points, bands at 1 k-point): 3.5 min on 32 vCPUs (AMD EPYC).", "Our DFT code, r²SCAN single point with band energies (52 atoms, 30 k-points, bands at 4 k-points): 17 s on 16 vCPUs (AMD EPYC).", "Our DFT code, r²SCAN DFPT Γ-point phonons, permittivity and Born charges with their ground state (52 atoms, 18 k-points, 32-point k-mesh for the field's response in a reduced basis): 62 min on 16 vCPUs (AMD EPYC).", "pydefect, finite-size charge corrections, 32 runs: 1 to 4 s each on 4 vCPUs, summing to 78 s.", "Its runs, timed or not, include those on the perfect crystal, and the semilocal search for the defect's structures."]}}